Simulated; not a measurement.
{"formula": "Cu3VS4", "space_group": "P-43m", "property": "relaxed structure and ground state", "method": {"name": "SCAN", "program": "VASP 6.6.1", "in_general": "The crystal is relaxed with density functional theory in VASP, a plane-wave PAW code, using SCAN, a meta-GGA functional, with spin. DFT starts from a learned potential's guess (PET-MAD or PET-OMat) where that lies near the starting structure, and from the starting structure too where the guess goes far. A few collinear magnetic orders are tried wherever a moment survives, and the relaxation keeps the starting symmetry unless such an order lowers it. All this is at 0 K, for perfectly ordered crystals, without zero-point energy, spin–orbit coupling, a Hubbard U or long-range dispersion forces. VASP gives the energies, forces and stresses, and our own optimiser moves the atoms and the cell, with the stress corrected for the finite cutoff."}, "values": {"volume_Å3_per_atom": 19.2, "density_g_per_cm3": 4.0, "formation_energy_eV_per_atom": -0.711, "band_gap_eV": 1.23, "least_direct_gap_eV": 1.57, "magnetic_order": "none"}, "structure": {"cell": {"a": 5.356}, "sites": [["Cu", "3c", 0, 0.5, 0.5], ["V", "1b", 0.5, 0.5, 0.5], ["S", "4e", 0.2628, 0.2628, 0.2628]], "relaxed_in": "SCAN", "starting_structure": "a measured one from the Crystallography Open Database", "before_relaxation": {"space_group": "P-43m", "cell": {"a": 5.391}, "sites": [["Cu", "3c", 0, 0.5, 0.5], ["V", "1b", 0.5, 0.5, 0.5], ["S", "4e", 0.2628, 0.2628, 0.2628]]}}, "measured": ["Measured at an unlisted temperature: a = 5.391 Å (Trojer, American Mineralogist 51, 890, 1966; COD 9000142). The relaxed volume is 1.9% smaller. In the measured cell, the relaxed fractional coordinates put every atom within 0.01 Å of its measured place."], "notes_on_the_results": {"notes": ["Relaxed Cu₃VS₄: space group P-43m, 8 atoms in the primitive cell, 19.20 Å³ per atom, 4.00 g/cm³", "Neighbours: Cu has 4 S at 2.28 Å and 2 V at 2.68 Å [CuS₄ tetrahedron, angles 104 to 112°]. V has 4 S at 2.20 Å and 6 Cu at 2.68 Å [VS₄ tetrahedron]. S has 1 V at 2.20 Å and 3 Cu at 2.28 Å. The shortest Cu–Cu distance is 3.79 Å.", "Formation energy: −0.711 eV per atom, from fcc Cu (space group Fm-3m), bcc V (space group Im-3m, ferromagnetic in SCAN, unlike the real metal) and orthorhombic S₈ (space group Fddd).", "Magnetism: no moments survive from a start with parallel spins.", "Band gap (SCAN): 1.23 eV, indirect, from R to X. The least direct gap is 1.57 eV, at a point near k = (0.5, 0.5, 0.17). Here k is in the reciprocal axes of the conventional cell."]}, "run_times": {"this_calculation": ["VASP, SCAN single point, 2 runs (8 atoms): 3.0 min (32 k-points, spin-polarised, light settings) and 3.0 min (128 k-points) on 4 vCPUs (AMD EPYC).", "The learned potential PET-OMat, finite-difference Hessian to precondition DFT's relaxation (8 atoms): 14 s on 4 vCPUs (AMD EPYC).", "VASP, SCAN relaxation (8 atoms, 32 k-points, 3 steps): 5.4 min on 16 vCPUs (AMD EPYC).", "VASP, SCAN single point with band energies (8 atoms, 54 k-points, bands at 70 k-points): 10 min on 4 vCPUs (AMD EPYC).", "Together these used 2.5 vCPU-hours."]}}